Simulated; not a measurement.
{"formula": "TlBi3V2O10", "space_group": "P1", "property": "electric field gradients and quadrupole couplings", "method": {"name": "r²SCAN", "program": "dft", "known_error": "In our tests on 74 crystals, 83 quadrupole couplings of various elements lay typically 10% from the measured ones, and within 25% four times in five, though small ones can be far off."}, "notes": ["The gradients are for atoms at rest. Vzz is the tensor's principal value of largest size. A coupling is the size of eQVzz/h, for the isotope's tabulated quadrupole moment Q (Stone, IAEA, INDC(NDS)-0833, 2021, and for Bi arXiv:2503.19488). A site's number counts its element's sites in the structure's order. The gradients are calculated with harder PAW data than usual, which can change the gradients at elements other than Bi by about a tenth.", "Spin–orbit coupling is left out, which can move the gradients at and beside Tl and Bi. In our tests it moved some heavy elements' by next to nothing, and Bi's in Bi₂Se₃ by over half.", "The remaining notes are on the crystal's structure and ground state.", "With spin–orbit coupling a gap in r²SCAN is usually too narrow, so it needn't be nearer the real one than the gap without."], "caution": "Some of these results are doubtful; see the notes after them.", "values": {"sites": {"Tl": {"Vzz_1e21_V_per_m2": 6.33, "asymmetry": 0.7}, "Bi1": {"Vzz_1e21_V_per_m2": -15.0, "asymmetry": 0.51, "Vzz_axis": "at 45° to its shortest bond (to O)", "isotope": "209Bi", "quadrupole_coupling_size_MHz": 153, "highest_NQR_line_MHz": 25.0}, "Bi2": {"Vzz_1e21_V_per_m2": -43.2, "asymmetry": 0.32, "Vzz_axis": "towards a neighbouring O", "isotope": "209Bi", "quadrupole_coupling_size_MHz": 441, "highest_NQR_line_MHz": 72.9}, "Bi3": {"Vzz_1e21_V_per_m2": -54.2, "asymmetry": 0.72, "Vzz_axis": "towards a neighbouring O", "isotope": "209Bi", "quadrupole_coupling_size_MHz": 553, "highest_NQR_line_MHz": 88.2}, "V1": {"Vzz_1e21_V_per_m2": 2.8, "asymmetry": 0.69, "isotope": "51V", "quadrupole_coupling_size_MHz": 3.53, "highest_NQR_line_MHz": 0.717}, "V2": {"Vzz_1e21_V_per_m2": 1.53, "asymmetry": 0.86, "isotope": "51V", "quadrupole_coupling_size_MHz": 1.92, "highest_NQR_line_MHz": 0.379}, "O1": {"Vzz_1e21_V_per_m2": -0.6, "asymmetry": 0.49, "isotope": "17O", "quadrupole_coupling_size_MHz": 0.373, "highest_NQR_line_MHz": 0.107}, "O2": {"Vzz_1e21_V_per_m2": -4.15, "asymmetry": 0.47, "isotope": "17O", "quadrupole_coupling_size_MHz": 2.57, "highest_NQR_line_MHz": 0.741}, "O3": {"Vzz_1e21_V_per_m2": -6.64, "asymmetry": 0.3, "isotope": "17O", "quadrupole_coupling_size_MHz": 4.11, "highest_NQR_line_MHz": 1.21}, "O4": {"Vzz_1e21_V_per_m2": 5.62, "asymmetry": 0.17, "isotope": "17O", "quadrupole_coupling_size_MHz": 3.48, "highest_NQR_line_MHz": 1.04}, "O5": {"Vzz_1e21_V_per_m2": 3.1, "asymmetry": 0.73, "isotope": "17O", "quadrupole_coupling_size_MHz": 1.92, "highest_NQR_line_MHz": 0.531}, "O6": {"Vzz_1e21_V_per_m2": 2.73, "asymmetry": 0.92, "isotope": "17O", "quadrupole_coupling_size_MHz": 1.69, "highest_NQR_line_MHz": 0.452}, "O7": {"Vzz_1e21_V_per_m2": -2.4, "asymmetry": 0.32, "isotope": "17O", "quadrupole_coupling_size_MHz": 1.48, "highest_NQR_line_MHz": 0.437}, "O8": {"Vzz_1e21_V_per_m2": 2.43, "asymmetry": 0.63, "isotope": "17O", "quadrupole_coupling_size_MHz": 1.51, "highest_NQR_line_MHz": 0.424}, "O9": {"Vzz_1e21_V_per_m2": -5.73, "asymmetry": 0.94, "isotope": "17O", "quadrupole_coupling_size_MHz": 3.54, "highest_NQR_line_MHz": 0.946}, "O10": {"Vzz_1e21_V_per_m2": 1.63, "asymmetry": 0.58, "isotope": "17O", "quadrupole_coupling_size_MHz": 1.01, "highest_NQR_line_MHz": 0.286}}}, "structure": {"cell": {"a": 5.742, "b": 7.153, "c": 7.48, "alpha": 67.2, "beta": 66.52, "gamma": 84.04}, "sites": [["Tl", "1a", 0, 0, 0], ["Bi", "1a", 0.3495, 0.1967, 0.2602], ["Bi", "1a", 0.5553, 0.4347, 0.6972], ["Bi", "1a", 0.9141, 0.5642, 0.9402], ["V", "1a", 0.2864, 0.66, 0.3373], ["V", "1a", 0.6804, 0.9767, 0.6032], ["O", "1a", 0.0601, 0.5671, 0.3058], ["O", "1a", 0.2066, 0.5967, 0.6077], ["O", "1a", 0.2154, 0.3421, 0.9875], ["O", "1a", 0.3274, 0.9224, 0.2007], ["O", "1a", 0.464, 0.1324, 0.7034], ["O", "1a", 0.5538, 0.531, 0.2594], ["O", "1a", 0.6139, 0.7213, 0.7735], ["O", "1a", 0.6673, 0.0092, 0.37], ["O", "1a", 0.7159, 0.3197, 0.9528], ["O", "1a", 0.971, 0.0454, 0.5691]], "relaxed_in": "r²SCAN", "starting_structure": "a guess, made by putting other elements into another crystal's structure, and relaxing or resizing it with learned potentials"}, "ground_state": {"method": "r²SCAN", "program": "dft", "energy_above_hull_meV_per_atom": 6, "magnetic_order": "none"}, "notes_on_the_results": {"notes": ["By Löwdin's projections, Bi1's p orbital along the axis of Vzz holds 0.54 electrons, and the two across it 0.49 each on average; Bi2's p orbital along the axis of Vzz holds 0.61 electrons, and the two across it 0.49 each on average; Bi3's p orbital along the axis of Vzz holds 0.63 electrons, and the two across it 0.49 each on average. These counts move charge from anions to cations, so they compare only between sites with like neighbours, and to about 0.03 electron. In our tests an imbalance of under 0.2 electron followed the gradient poorly.", "Where the asymmetry is near 1, Vzz's sign and axis say little.", "The remaining notes are on the crystal's structure and ground state.", "By learned potentials' estimate, a mixture with Bi₃VO₇ (from OQMD, space group P-1), which is large and not calculated here, lies about 4 meV per atom below the lowest calculated mixture of competing phases. That is too little for an estimate to count, so the energy above the hull may be too low. The estimate rests on a structure that a learned potential relaxed, and DFT didn't.", "Without spin–orbit coupling, a wide gap in r²SCAN of an oxide of Bi is typically within about 10% of the measured edge of absorption."]}, "run_times": {"this_property": ["r²SCAN single point with electric field gradients (16 atoms, 175 k-points, 800 eV cutoff): 86 s on 16 vCPUs (Intel Xeon).", "r²SCAN single point (16 atoms, 175 k-points): 43 s on 16 vCPUs (Intel Xeon).", "Together these used 34 vCPU-minutes."]}}